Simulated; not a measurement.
{"title": "ClF₃ breaking the Si–O back bond of (*O)₂SiF₂, on amorphous SiO₂ with 4.1 OH per nm² (after 1 HF), at site 1", "sort": "cleavage of a back bond", "process": "chemical etching, by neutral molecules or atoms in a vacuum, with no ions, light or solvent", "equation": "(*O)₂SiF₂ + ClF₃(g) → (*O)SiF₃ + *OClF₂", "notation": "A star marks an atom that is bound to the rest of the solid, a dot a dangling bond, and (g) one molecule or atom in the gas.", "surface": "amorphous SiO₂ with 4.1 OH per nm². On the reacting Si atom, F took the place of OH. The surface had already been through (*O)₃SiF + HF(g) → (*O)₂SiF₂ + *OH. Each earlier step gave the lowest such product that a search found, whatever its barrier. The values are those of this slab's site 1 alone, and a glass's other sites can differ widely, even with the same formula.", "molecules": ["ClF₃, chlorine trifluoride"], "series": [{"series": "A molecule breaks one of a surface atom's bonds (the proton's relay: none; the surface: amorphous SiO₂ with 4.1 OH per nm²; the site: 1; the bond: to *O (a back bond); the atom's end groups: F₂; the atom's bonds to the solid: 2; the earlier steps: 1 × HF)", "what_changes": "the etchant", "here": "ClF₃"}, {"series": "A molecule breaks one of a surface atom's bonds (the etchant: ClF₃; the proton's relay: none; the atom's end groups: F₂; the atom's bonds to the solid: 2; the earlier steps: 1 × HF; the kind of bond: one to the solid)", "what_changes": "the surface and its site", "here": "amorphous SiO₂ with 4.1 OH per nm²; site 1; (*O)₂SiF₂; bond to *O (a back bond)"}, {"series": "A molecule breaks one of a surface atom's bonds (the etchant: ClF₃; the proton's relay: none; the surface: amorphous SiO₂ with 4.1 OH per nm²; the site: 1; the atom's end groups at first: F; the kind of bond: one to the solid; the earlier steps' gas: HF)", "what_changes": "the number of earlier steps on that atom", "here": "1, (*O)₂SiF₂, bond to *O (a back bond)"}], "method": {"slab": "The slab was cut from a glass that the learned potential PET-MAD-S 1.6 quenched from the melt, and that r²SCAN+rVV10 relaxed to zero stress. Its lower part is held, and the cut bonds there are capped with H or OH. That potential chose which silanols to condense, and annealed the top, and r²SCAN+rVV10 then chose among several forms. For this record DFT relaxed all but the 34 held atoms of the slab's 102 (Si₂₉H₁₂O₅₉F₂), in a periodic cell of 12.05 by 12.04 Å at 91° (1.45 nm²) that is 25 Å high. The cell's sides and the held atoms' places were set beforehand, with our DFT code, another plane-wave PAW code.", "dft": "Plane-wave PAW DFT in VASP 6.6.1, with a cutoff of 500 eV, the Γ point alone, Gaussian smearing of 0.01 eV and a dipole correction. Each gas is one molecule in a box, at the same cutoff. The PAW datasets are VASP's Cl_h, F_GW_new, H_GW, O_GW_new and Si, whose projectors are applied in real space on slabs. Structures were converged on r²SCAN+rVV10's own forces, to 0.03 eV/Å unless a doubt says otherwise, by our optimiser, in which a learned potential only chooses the next point. Each energy is then a single point from a fresh start, with its total moment held at a whole number. Where a closed shell on a slab had orbitals that polarise easily, or a narrow gap, a start with opposed moments was tried too, and a triplet if that won, if the gap was narrow or, in r²SCAN+rVV10, if one atom had filled and empty levels close together. A molecule with a small gap was tried at other total moments. Other methods began from r²SCAN+rVV10's moments, and on a slab kept an open shell's total. The lowest state is given, and that search can miss a lower one. The values in HSE06-D3(BJ), rev-vdW-DF2 and RPBE are such single points on r²SCAN+rVV10's structures, and not those methods' own minima or saddles. RPBE has no dispersion term, so can put a state that dispersion binds, as it does a large adsorbed molecule, far too high. Short launches in RPBE start each run, seed its spins, and print the charges of r²SCAN+rVV10's orbitals, which they then hold still. Their energies and forces, of which VASP can warn, aren't used. HSE06's exact exchange is on VASP's coarser grid (PRECFOCK = Fast), which by an estimate puts about 1% of such cases off by 0.02 to 0.05 eV, or over 10% of a small value.", "search": "Paths were searched with the potential PET-MAD (PET-MAD-S 1.6, learned from r²SCAN without spin), with D3(BJ) added. From 4 choices of reacting atoms it relaxed 179 poses with the bonds half made, tried to climb from 27 of them to saddles, and drove the bonds from 16 other starts, and found 23 paths, repeats included. 5 of the lowest paths were then tried in DFT. The record gives one that runs downhill from the gas if there is one, and otherwise the lowest, preferring those without side reactions. Each saddle has a negative curvature in DFT, and was followed down on both sides. A lower path, or another reaction altogether, may exist. Any barrier between the gas and the path's start wasn't searched for in DFT. Beside those counts, a second search from 40 new starts, with another learned potential, offered DFT two further paths. Paths that begin after some other reaction were refused. The lowest product was also sought by a second search, from new starts.", "clusters": "A value “on a cluster” is the slab's in HSE06-D3(BJ), plus the named method's less HSE06-D3(BJ)'s on H8ClF5O3Si3, which is cut from each structure around the reacting atoms, with H on its 7 cut bonds. A gas is its own cluster. Those runs are PySCF's, all-electron and scalar-relativistic (X2C), with density fitting and no counterpoise correction. The functionals are in x2c-TZVPPall with added diffuse functions, and the VV10 and rVV10 terms are evaluated on densities that were converged without them. Whatever the cluster leaves out, such as most of a molecule's binding by dispersion, stays the hybrid's. As a test of the cut, the change from r²SCAN+rVV10 to HSE06-D3(BJ) in the barrier differs by 0.08 eV between cluster and slab, or 13% of that value. In six steps of deposition, ωB97M-V's values on a cluster lay a mean 0.07 eV (6%) from its values on the whole slab in our DFT code, mostly binding more, and 0.19 eV (25%) for one adsorption.", "zero_point_terms": "They are harmonic, from the vibrations of 10 atoms at and around the reacting bonds, with all the others held. DFT's are from central differences of 0.03 Å, which soften the turning of an X–H, so that a free H₂'s or HF's reads up to about 200i cm⁻¹. "}, "known_errors": ["Where 17 saddles from the same search were set against experiments, mostly for small molecules on silicon and metals, r²SCAN+rVV10's energy from the gas was off by 0.38 eV on average (70% of their mean size), and too low in 16. Against seven measured activation energies of eliminations from silanes, halodisilanes and germanes in the gas, r²SCAN+rVV10 with zero-point terms was off by 0.18 eV on average (8%), and missed our mark on the changes between like reactions (0.28 eV off, or about 100% of their mean size). On those molecules ωB97M-V (7%) and CCSD(T) (5%) met our marks. The highest step of one atom's removal didn't predict the measured activation energies of eight whole etches of Si and SiO₂, and missed our mark. Three of those, all by halogens or their atoms, had a stage for which no path to a stable product was found, and the other five were off by 0.8 eV on average (about 80%). These checks, and any counts of repeated searches, are from calculations in our DFT code, another code. The quickest 26 of 28 steps that were searched afresh in both codes had the same sort of outcome, though in one a search found only a part of the path. Their r²SCAN+rVV10 barriers and other energies differed by a mean 0.018 eV (under 2%), and by at most 0.05 eV but for two reaction energies (0.13 and 0.28 eV), whose searches probably found different products. The other 2 weren't compared.", "In a random 44 steps with a whole barrier, a harder search from another seed moved that by a mean 0.04 eV (3%), and lowered no highest saddle by over 0.05 eV, but in two it found only a barrier 0.3 or 0.5 eV (5 or 48%) higher. Of eight with a partial or stray path, it lowered one by 1.05 eV (75% of those barriers' mean). Of 11 with no barrier, it gave a saddle in one. ", "Energies are electronic ones, extrapolated to no smearing, with no zero-point, thermal or entropy terms and no spin–orbit coupling. They hold for this slab and coverage, and the slab's size wasn't varied for this case.", "A surface that earlier steps prepared may not be in its lowest form. "], "doubts": ["In this step both of the molecule's halves form new bonds. A step in which one atom is taken and the rest escapes as a radical wasn't searched, and may be easier.", "This is one patch of 1.5 nm² of one glass, whose sites differ from each other and from other patches'. It has strained small rings, and hollows about 5 Å deep.", "Some of these results are doubtful; see the notes after them."], "reacting_bonds": {"mechanism_searched": "The reacting Si atom gains F, and the O atom from which it parts gains ClF₂.", "site_and_mechanism": "directly", "bonds_to_form": ["Si74–F104", "O77–Cl103"], "bonds_to_break": ["F104–Cl103", "Si74–O77"]}, "outcome": "One saddle was found on the path.", "values": [{"quantity": "barrier", "definition": "The energy of the saddle less that of the adsorbed complex. The path itself starts 0.55 eV above the latter, and no barrier between those two was calculated.", "eV": {"r²SCAN+rVV10": 0.64, "HSE06-D3(BJ)": 0.65, "rev-vdW-DF2": 0.64, "RPBE": 0.84, "ωB97M-V on a cluster": 0.55}, "agreement": "The slab's 3 methods with dispersion span 0.01 eV, or 2% of r²SCAN+rVV10's value.", "zero_point_term_to_add_eV": {"r²SCAN+rVV10": 0.0}}, {"quantity": "saddle's energy from the gas", "definition": "The energy of the saddle less that of the reactants apart. It's negative where the saddle lies below the gas's level.", "eV": {"r²SCAN+rVV10": -0.1, "HSE06-D3(BJ)": 0.18, "rev-vdW-DF2": -0.05, "RPBE": 1.11, "ωB97M-V on a cluster": 0.12}, "agreement": "The slab's 3 methods with dispersion disagree on the sign, and span 0.28 eV. RPBE, without dispersion, has the opposite sign to r²SCAN+rVV10. ωB97M-V on a cluster has the opposite sign to r²SCAN+rVV10.", "zero_point_term_to_add_eV": {"r²SCAN+rVV10": 0.02}}, {"quantity": "reverse barrier", "definition": "The energy of the saddle less that of the path's end.", "eV": {"r²SCAN+rVV10": 0.61, "HSE06-D3(BJ)": 0.7, "rev-vdW-DF2": 0.65, "RPBE": 1.29, "ωB97M-V on a cluster": 0.62}, "agreement": "The slab's 3 methods with dispersion span 0.09 eV, or 15% of r²SCAN+rVV10's value.", "zero_point_term_to_add_eV": {"r²SCAN+rVV10": 0.01}}, {"quantity": "largest rise", "definition": "Each method's own largest rise from one state to a later one, between the reactants and the products, among the states that it calculated. In r²SCAN+rVV10 it's from the adsorbed complex to the saddle.", "eV": {"r²SCAN+rVV10": 0.64, "HSE06-D3(BJ)": 0.65, "rev-vdW-DF2": 0.64, "RPBE": 1.11, "ωB97M-V on a cluster": 0.55}, "agreement": "The slab's 3 methods with dispersion span 0.01 eV, or 2% of r²SCAN+rVV10's value.", "zero_point_term_to_add_eV": {"r²SCAN+rVV10": 0.0}}, {"quantity": "adsorption energy", "definition": "The energy of the adsorbed complex less that of the reactants apart. It's negative where the gas binds, before it reacts. Only places near the reacting sites were searched.", "eV": {"r²SCAN+rVV10": -0.74, "HSE06-D3(BJ)": -0.47, "rev-vdW-DF2": -0.69, "RPBE": 0.27, "ωB97M-V on a cluster": -0.43}, "agreement": "The slab's 3 methods with dispersion agree on the sign, and span 0.27 eV, or 36% of r²SCAN+rVV10's value. RPBE, without dispersion, has the opposite sign to r²SCAN+rVV10.", "zero_point_term_to_add_eV": {"r²SCAN+rVV10": 0.02}}, {"quantity": "reaction energy", "definition": "The energy of the path's end less that of the reactants apart. It's negative where the step releases energy. The product is the minimum in which this path ends, and may not be the lowest.", "eV": {"r²SCAN+rVV10": -0.71, "HSE06-D3(BJ)": -0.52, "rev-vdW-DF2": -0.7, "RPBE": -0.18, "ωB97M-V on a cluster": -0.5}, "agreement": "The slab's 3 methods with dispersion agree on the sign, and span 0.19 eV, or 27% of r²SCAN+rVV10's value. RPBE, without dispersion, has the same sign as r²SCAN+rVV10.", "zero_point_term_to_add_eV": {"r²SCAN+rVV10": 0.01}}, {"quantity": "reaction energy to the lowest product found", "definition": "The same equation's energy, to the lowest product of a separate search over sites and conformers, which a learned potential proposed and DFT relaxed. No path to that product was calculated. This case's series take this value. Its route or site: directly. In it Si74 is bonded to F101, F100, F105 and O77; O78 is bonded to Cl103 and Si71; Cl103 is bonded to O78, F104 and F106; F105 is bonded to Si74.", "eV": {"r²SCAN+rVV10": -1.18, "HSE06-D3(BJ)": -1.02, "rev-vdW-DF2": -1.01, "RPBE": -0.19}, "agreement": "The slab's 3 methods with dispersion agree on the sign, and span 0.17 eV, or 14% of r²SCAN+rVV10's value. RPBE, without dispersion, has the same sign as r²SCAN+rVV10."}], "rate_constants": {"about": "log₁₀ of rates in s⁻¹ over one saddle at one site, by harmonic transition-state theory. Each takes its method's energies, and r²SCAN+rVV10's quantum vibrations of the atoms that the zero-point terms cover, with those under 50 cm⁻¹ raised to that. The spread is that of the methods with dispersion. It isn't the whole error, since tunnelling, other paths, anharmonic motion and the other atoms' entropy are left out. None is given where a barrier is too low for the theory, or from a molecule that the method binds by under 3kT. They haven't been checked against measurements, and aren't rates of growth or etching.", "tables": [{"of": "From the gas over the saddle. It's for a free site and an ideal gas at 1 Torr, and holds while adsorbed molecules mostly desorb again. None is given where they would mostly fill the site.", "rates": [{"celsius": 25, "log10_per_second": {"r²SCAN+rVV10": null, "HSE06-D3(BJ)": -3.7, "rev-vdW-DF2": 0.2, "RPBE": -19.3, "ωB97M-V on a cluster": -2.6}}, {"celsius": 250, "log10_per_second": {"r²SCAN+rVV10": 0.7, "HSE06-D3(BJ)": -2.0, "rev-vdW-DF2": 0.2, "RPBE": -10.9, "ωB97M-V on a cluster": -1.4}, "spread_in_decades": 2.7}, {"celsius": 600, "log10_per_second": {"r²SCAN+rVV10": 0.7, "HSE06-D3(BJ)": -0.9, "rev-vdW-DF2": 0.4, "RPBE": -6.3, "ωB97M-V on a cluster": -0.6}, "spread_in_decades": 1.6}]}, {"of": "From the adsorbed complex over the saddle. The molecule can desorb instead, so this doesn't rank gases by how readily they react.", "rates": [{"celsius": 25, "log10_per_second": {"r²SCAN+rVV10": 1.0, "HSE06-D3(BJ)": 0.8, "rev-vdW-DF2": 1.1, "RPBE": null, "ωB97M-V on a cluster": 2.6}, "spread_in_decades": 1.8}, {"celsius": 250, "log10_per_second": {"r²SCAN+rVV10": 5.6, "HSE06-D3(BJ)": 5.5, "rev-vdW-DF2": 5.7, "RPBE": null, "ωB97M-V on a cluster": 6.5}, "spread_in_decades": 1.0}, {"celsius": 600, "log10_per_second": {"r²SCAN+rVV10": 8.0, "HSE06-D3(BJ)": 8.0, "rev-vdW-DF2": 8.1, "RPBE": null, "ωB97M-V on a cluster": 8.6}, "spread_in_decades": 0.6}]}, {"of": "Backwards from the path's end over the saddle.", "rates": [{"celsius": 25, "log10_per_second": {"r²SCAN+rVV10": 1.0, "HSE06-D3(BJ)": -0.6, "rev-vdW-DF2": 0.2, "RPBE": -10.5, "ωB97M-V on a cluster": 0.8}, "spread_in_decades": 1.6}, {"celsius": 250, "log10_per_second": {"r²SCAN+rVV10": 5.4, "HSE06-D3(BJ)": 4.4, "rev-vdW-DF2": 4.9, "RPBE": -1.2, "ωB97M-V on a cluster": 5.2}, "spread_in_decades": 1.0}, {"celsius": 600, "log10_per_second": {"r²SCAN+rVV10": 7.7, "HSE06-D3(BJ)": 7.1, "rev-vdW-DF2": 7.4, "RPBE": 3.8, "ωB97M-V on a cluster": 7.6}, "spread_in_decades": 0.6}]}]}, "states": {"about": "All of these are r²SCAN+rVV10's, unless a key names another method. An atom's number is its place in the cell, and a bonded neighbour is any atom within about 1.3 times the sum of the covalent radii, which at a saddle can be a mere contact. Energies count from the surface before the step, with any arriving gas far away. An imaginary wavenumber is from DFT's curvature along a direction that the optimiser's model gave, so its size is roughly a lower limit. A slab's gap and edges are those of the whole thin slab at its k-points, surface states and underside included, so they aren't the material's own. Where a molecule has no bound empty level, its LUMO is a state of its box. The dipole is the whole cell's, and is positive where its positive end is on top. Bader's charges are from VASP's smooth valence density, in basins that critic2 found, and in tests lay up to 0.23 e from those of our DFT code (about 6% of Si's, and 10% of H's). ", "in_order": [{"state": "the surface before the step", "is": "a minimum", "lengths_Å": {"Si74–O77": 1.61}, "bonded_neighbours_Å": {"Si74": "F100 1.57, F101 1.58, O78 1.60, O77 1.61", "O77": "Si74 1.61, Si69 1.62"}, "bader_charges_e": {"Si74": 3.27, "O77": -1.62}, "gap_eV": {"r²SCAN+rVV10": 6.33, "HSE06-D3(BJ)": 7.42}, "band_edges_from_the_vacuum_eV": {"r²SCAN+rVV10": {"highest_filled": -8.03, "lowest_empty": -1.7}, "HSE06-D3(BJ)": {"highest_filled": -8.96, "lowest_empty": -1.54}}, "dipole_e_Å": -0.29, "angles_deg": {"Si74–O77–Si69": 133}}, {"state": "the arriving gas", "is": "a molecule of ClF₃", "lengths_Å": {"F104–Cl103": 1.72}, "bonded_neighbours_Å": {"Cl103": "F105 1.61, F104 1.72, F106 1.72", "F104": "Cl103 1.72"}, "bader_charges_e": {"Cl103": 1.3, "F104": -0.47}, "homo_lumo_gap_eV": {"r²SCAN+rVV10": 3.45, "HSE06-D3(BJ)": 5.15}}, {"state": "the adsorbed complex", "is": "a minimum off the path, the lowest that was found with the gas whole, which may lie at another site", "energy_eV": -0.74, "lengths_Å": {"F104–Cl103": 1.8, "Cl103–O63": 2.27, "F104–Si52": 3.03}, "bonded_neighbours_Å": {"Si52": "O33 1.61, O54 1.61, O61 1.62, O53 1.63", "O63": "H102 0.99, Si48 1.63", "Cl103": "F105 1.65, F106 1.74, F104 1.80", "F104": "Cl103 1.80"}, "bader_charges_e": {"Si52": 3.27, "O63": -1.42, "Cl103": 1.27, "F104": -0.54, "sum over the atoms from the gas": -0.15}, "gap_eV": {"r²SCAN+rVV10": 3.87, "HSE06-D3(BJ)": 5.46}, "dipole_e_Å": -0.37}, {"state": "the path's start", "is": "a minimum", "energy_eV": -0.19, "lengths_Å": {"Si74–F104": 1.86, "O77–Cl103": 2.89, "F104–Cl103": 2.06, "Si74–O77": 1.64}}, {"state": "the saddle", "is": "a saddle", "energy_eV": -0.1, "lengths_Å": {"Si74–F104": 1.7, "O77–Cl103": 2.73, "F104–Cl103": 2.51, "Si74–O77": 1.69}, "angles_deg": {"Cl103–F104–Si74": 112, "O77–Si74–F104": 86, "F104–Cl103–O77": 52, "Si74–O77–Cl103": 103}, "bonded_neighbours_Å": {"Si74": "F100 1.59, F101 1.66, F104 1.70, O77 1.69, O78 1.72", "O77": "Si69 1.61, Si74 1.69", "Cl103": "F105 1.62, F106 1.65, O63 2.02", "F104": "Si74 1.70"}, "bader_charges_e": {"Si74": 3.29, "O77": -1.59, "Cl103": 1.3, "F104": -0.82, "sum over the atoms from the gas": -0.28}, "gap_eV": {"r²SCAN+rVV10": 2.31, "HSE06-D3(BJ)": 3.68}, "dipole_e_Å": -0.7, "other_bonds_since_the_reactants": "O63–Cl103 formed"}, {"state": "the path's end", "is": "a minimum", "energy_eV": -0.71, "lengths_Å": {"Si74–F104": 1.58, "O77–Cl103": 1.81, "F104–Cl103": 3.42, "Si74–O77": 3.01}, "bonded_neighbours_Å": {"Si74": "F100 1.56, F101 1.57, F104 1.58, O78 1.59", "O77": "Si69 1.64, Cl103 1.81", "Cl103": "F106 1.64, F105 1.76, O77 1.81", "F104": "Si74 1.58"}, "bader_charges_e": {"Si74": 3.29, "O77": -1.17, "Cl103": 1.18, "F104": -0.84, "sum over the atoms from the gas": -0.55}, "gap_eV": {"r²SCAN+rVV10": 3.65, "HSE06-D3(BJ)": 5.18}, "dipole_e_Å": -0.43}]}, "structures": {"about": "Positions in Å of the reacting groups and the atoms that hold them, with the vacuum along +z. The minima and saddles are r²SCAN+rVV10's. The slab is periodic in its plane, so two bonded atoms may be printed a cell apart.", "the path's start": "O63 6.84 3.29 13.29; Si69 6.37 -1.03 14.39; Si74 7.97 1.02 15.93; O77 6.83 0.42 14.91; O78 9.19 -0.04 15.43; F100 7.82 0.57 17.44; F101 8.95 2.32 15.79; Cl103 5.31 2.87 14.81; F104 6.69 2.34 16.24; F105 4.17 3.35 13.72; F106 4.18 2.62 15.96", "the saddle": "O63 6.85 3.29 13.28; Si69 6.35 -1.00 14.41; Si74 7.92 1.09 15.99; O77 6.77 0.46 14.92; O78 9.11 0.00 15.37; F100 7.82 0.47 17.45; F101 9.05 2.31 15.91; Cl103 5.23 2.64 14.31; F104 6.80 2.34 16.25; F105 4.34 3.50 13.26; F106 3.89 2.17 15.16", "the path's end": "O63 6.73 3.23 13.21; Si69 6.29 -0.87 14.40; Si74 8.91 0.90 16.94; O77 6.62 0.62 15.00; O78 9.52 0.29 15.59; F100 7.89 -0.09 17.59; F101 10.06 1.16 17.97; Cl103 5.38 1.92 14.85; F104 8.21 2.29 16.71; F105 4.12 3.17 14.80; F106 4.51 1.23 16.07"}, "notes_on_the_results": {"doubts": ["The path's start lies 0.55 eV above the adsorbed complex. No path up to it was converged, so a higher saddle may lie there."]}, "run_times": ["search for the lowest product with the learned potential PET-MAD and D3(BJ), 3 runs (102 to 106 atoms): 597 to 867 s each on 16 vCPUs (AMD EPYC).", "relaxations with the learned potential PET-MAD and D3(BJ) (102 atoms): 377 s on 8 vCPUs (AMD EPYC).", "search for the step's paths with the learned potential PET-MAD and D3(BJ) (106 atoms): 5,222 s on 16 vCPUs (AMD EPYC).", "starts for a second search with the learned potential PET-MAD and D3(BJ) (106 atoms): 674 s on 8 vCPUs (AMD EPYC).", "searches for saddles and their ends with a learned potential, and not DFT (106 atoms): 212 s on one shared H100.", "single points on a second search's paths with the learned potential PET-MAD and D3(BJ) (106 atoms): 108 s on 4 vCPUs (AMD EPYC).", "first guesses at the step's saddles with the learned potential PET-MAD and D3(BJ) (106 atoms): 567 s on 16 vCPUs (AMD EPYC).", "relaxations with a learned potential, and not DFT (106 atoms): 66 s on one shared H100.", "checks of the proposed structures with the learned potential PET-MAD and D3(BJ) (106 atoms): 35 s on 8 vCPUs (AMD EPYC).", "single points of a molecule or a capped cluster in HSE06-D3(BJ), ωB97M-V, r²SCAN+rVV10, in a triple-zeta basis, in PySCF, 2 runs (4 to 16 atoms): 24 to 99 s each on 8 vCPUs (AMD EPYC).", "single points of a molecule or a capped cluster in HSE06-D3(BJ), ωB97M-V, r²SCAN+rVV10, in a triple-zeta basis, in PySCF, 3 runs (20 atoms): 126 to 154 s each on 16 vCPUs (AMD EPYC)."]}